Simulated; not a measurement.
{"formula": "La3AlTiS7", "space_group": "P6_3", "property": "band gap", "method": {"name": "HSE06, without phonons or spin–orbit coupling", "program": "dft", "known_error": "In our tests on 44 magnetic insulators of 3d metals, HSE06 missed the measured gap, mostly an edge of absorption, by 0.7 eV on average, and was usually too wide."}, "notes": ["The least direct gap is taken within one spin.", "HSE06's band edges were sought on its k-mesh, at points where the ground state's bands lie at or near their edges, and where its own levels pointed to a narrower gap. So a place that symmetry doesn't fix is usually taken from those bands, and is only rough.", "HSE06 can hold up moments and open a false gap in a compound that is really a metal, as many with one d electron or a mixed valence are.", "Coordinates of k are in the reciprocal axes of the conventional cell.", "The remaining notes are on the crystal's structure and ground state.", "r²SCAN can choose the wrong magnetic order, or give one to a crystal that really has none."], "caution": "The crystal's structure or ground state is in some doubt; see the notes after the results.", "values": {"band_gap_eV": 1.25, "gap_type": "indirect", "valence_top_at": "near k = (0.49, 0, 0.41)", "conduction_bottom_at": "near k = (0.5, 0, 0.17)", "least_direct_gap_eV": 1.3, "least_direct_gap_at": "M"}, "structure": {"cell": {"a": 10.115, "c": 6.29}, "sites": [["La", "6c", 0.1485, 0.3773, 0], ["Al", "2b", "1/3", "2/3", 0.424], ["Ti", "2a", 0, 0, 0.324], ["S", "2b", "1/3", "2/3", 0.7794], ["S", "6c", 0.0921, 0.2276, 0.5766], ["S", "6c", 0.0994, 0.5765, 0.2812]], "relaxed_in": "r²SCAN", "starting_structure": "a calculated one from the Materials Project"}, "ground_state": {"method": "r²SCAN", "program": "dft", "energy_above_hull_meV_per_atom": 0, "band_gap_eV": 0.22, "magnetic_order": "ferromagnetic", "kind_of_order_is_decided_in_this_method": false}, "notes_on_the_results": {"notes": ["Both edges belong to the majority spin.", "The remaining notes are on the crystal's structure and ground state.", "The crystal's relaxation moved far from the starting structure.", "The magnetic order is undecided, since the lowest states are too close to rank with confidence.", "A distortion to a lower symmetry strains the crystal by up to 0.5% and shifts atoms by up to 0.05 Å, which is averaged out in the structure that is given.", "Calculated moments can open a gap as narrow as this crystal's in one that is really a metal, as r²SCAN's do in TaSe₂, though a real gap may also be wider."]}, "run_times": {"this_property": ["HSE06 single point with band energies (24 atoms, 12 k-points, bands at 5 k-points, spin-polarised): 2.7 min on 16 vCPUs (AMD EPYC)."]}}